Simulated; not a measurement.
{"material": "amorphous Ti₀.₆Zn₀.₄O₁.₆ on GaN", "family": "amorphous insulators on GaN and silicon carbide", "design": {"channel": "GaN", "host": "Ti", "guest": "Zn", "share": 0.4, "nitrogen": 0}, "what": "one periodic stack of amorphous Ti₀.₆Zn₀.₄O₁.₆ and GaN(0001), with two interfaces", "formula": "Ga120Ti27Zn18H18N120O81", "method": "Quenched from the melt with the learned potential PET-MAD, and partly relaxed in r²SCAN with the channel's inner planes held. The barriers use this stack's line-up, HSE06 edges for the channel, and dielectric-dependent PBE0 edges for the vibrating glass. The channel is two mirrored halves, whose backs are capped with hydrogen and face each other across a gap.", "check_against_measurements": {"summary": "Barriers for holes were compared with 18 photoemission values from three groups, mostly of simple oxides on GaN. A change of insulator within one group's values was 0.63 eV off, against 1.03 eV for predicting no change, but among the metal oxides alone it was hardly better than predicting no change. Barriers for electrons failed the same check (1.6 eV off, no better than no change), and oxynitrides, the interface's own dipole and the other properties are unchecked.", "properties": {"barrier for holes": {"bar": "missed, with an error in a change of 0.63 eV, where 0.5 was allowed and predicting no change gives 1.03", "least_change_taken_as_resolved": "0.65 eV"}}, "failed": {"barrier for electrons": "an error in a change of 1.63 eV, against a bar of 0.50 and 1.60 for predicting no change"}}, "caveats": ["The hybrid's gaps of these glasses can miss those of real films by about 2 eV either way. Silica's is 9.9 eV against a measured 8.9 (Afanas'ev and Stesmans, 2000), and MgO's barriers on GaN are 2.3 eV for holes and 0.1 for electrons, against a measured 1.2 and 2.8 (Supardan and colleagues, 2019)."], "caution": "Some of these results are doubtful; see the notes after them.", "against_photoemission": "This very pair wasn't compared. In the check's TiO₂ on GaN, the insulator's conduction edge over the channel's valence edge is 0.53 eV above one group's measured value, and the barrier for holes is 0.34 eV above one group's measured value. This design may miss by another amount.", "quench_ps": 13.8, "barriers_ev": {"electrons": 1.016, "holes": 0.761}, "r2scan_gap_at_one_k_point_ev": 2.181, "largest_force_left_ev_angstrom": 0.139, "structure_from_learned_potential": {"lattice_angstrom": [[9.567, 5.524, 0.0], [-9.567, 5.524, 0.0], [0.0, 0.0, 46.815]], "sites_fractional": [["Ga", 0.9977, 0.4991, 0.6033], ["Ga", 0.1684, 0.8386, 0.5982], ["Ga", 0.0018, 0.0028, 0.5977], ["Ga", 0.1682, 0.3347, 0.5971], ["Ga", 0.3303, 0.6702, 0.6015], ["Ga", 0.3362, 0.1704, 0.5982], ["Ga", 0.4976, 0.5001, 0.5989], ["Ga", 0.6704, 0.8376, 0.601], ["Ga", 0.5054, 0.0036, 0.5993], ["Ga", 0.6689, 0.3368, 0.5992], ["Ga", 0.8346, 0.6738, 0.5992], ["Ga", 0.8369, 0.1686, 0.5979], ["N", 0.162, 0.6664, 0.5869], ["N", 0.3387, 0.0036, 0.5853], ["N", 0.1687, 0.1683, 0.5844], ["N", 0.3334, 0.5054, 0.5859], ["N", 0.5005, 0.8331, 0.587], ["N", 0.5024, 0.3362, 0.5848], ["N", 0.6645, 0.6688, 0.586], ["N", 0.8345, 0.0007, 0.5846], ["N", 0.6711, 0.1712, 0.5852], ["N", 0.8372, 0.506, 0.5871], ["N", 0.0009, 0.8363, 0.5848], ["N", 0.0019, 0.3388, 0.5857], ["Ga", 0.1655, 0.6656, 0.5448], ["Ga", 0.3344, 0.0005, 0.5438], ["Ga", 0.167, 0.1666, 0.5432], ["Ga", 0.3339, 0.5015, 0.5441], ["Ga", 0.5001, 0.8328, 0.5448], ["Ga", 0.5006, 0.3338, 0.5436], ["Ga", 0.6663, 0.6673, 0.5443], ["Ga", 0.833, 0.9996, 0.5435], ["Ga", 0.6671, 0.1673, 0.5438], ["Ga", 0.8348, 0.5009, 0.5448], ["Ga", 1.0, 0.8334, 0.5435], ["Ga", 0.0, 0.3348, 0.544], ["N", 0.0, 0.5, 0.5302], ["N", 0.1667, 0.8333, 0.5302], ["N", 0.0, 0.0, 0.5302], ["N", 0.1667, 0.3333, 0.5302], ["N", 0.3333, 0.6667, 0.5302], ["N", 0.3333, 0.1667, 0.5302], ["N", 0.5, 0.5, 0.5302], ["N", 0.6667, 0.8333, 0.5302], ["N", 0.5, 0.0, 0.5302], ["N", 0.6667, 0.3333, 0.5302], ["N", 0.8333, 0.6667, 0.5302], ["N", 0.8333, 0.1667, 0.5302], ["Ga", 0.0, 0.5, 0.4884], ["Ga", 0.1667, 0.8333, 0.4884], ["Ga", 0.0, 0.0, 0.4884], ["Ga", 0.1667, 0.3333, 0.4884], ["Ga", 0.3333, 0.6667, 0.4884], ["Ga", 0.3333, 0.1667, 0.4884], ["Ga", 0.5, 0.5, 0.4884], ["Ga", 0.6667, 0.8333, 0.4884], ["Ga", 0.5, 0.0, 0.4884], ["Ga", 0.6667, 0.3333, 0.4884], ["Ga", 0.8333, 0.6667, 0.4884], ["Ga", 0.8333, 0.1667, 0.4884], ["N", 0.1667, 0.6667, 0.4747], ["N", 0.3333, 1.0, 0.4747], ["N", 0.1667, 0.1667, 0.4747], ["N", 0.3333, 0.5, 0.4747], ["N", 0.5, 0.8333, 0.4747], ["N", 0.5, 0.3333, 0.4747], ["N", 0.6667, 0.6667, 0.4747], ["N", 0.8333, 1.0, 0.4747], ["N", 0.6667, 0.1667, 0.4747], ["N", 0.8333, 0.5, 0.4747], ["N", 0.0, 0.8333, 0.4747], ["N", 1.0, 0.3333, 0.4747], ["Ga", 0.1667, 0.6667, 0.4329], ["Ga", 0.3333, 1.0, 0.4329], ["Ga", 0.1667, 0.1667, 0.4329], ["Ga", 0.3333, 0.5, 0.4329], ["Ga", 0.5, 0.8333, 0.4329], ["Ga", 0.5, 0.3333, 0.4329], ["Ga", 0.6667, 0.6667, 0.4329], ["Ga", 0.8333, 1.0, 0.4329], ["Ga", 0.6667, 0.1667, 0.4329], ["Ga", 0.8333, 0.5, 0.4329], ["Ga", 0.0, 0.8333, 0.4329], ["Ga", 1.0, 0.3333, 0.4329], ["N", 0.0, 0.5, 0.4192], ["N", 0.1667, 0.8333, 0.4192], ["N", 0.0, 0.0, 0.4192], ["N", 0.1667, 0.3333, 0.4192], ["N", 0.3333, 0.6667, 0.4192], ["N", 0.3333, 0.1667, 0.4192], ["N", 0.5, 0.5, 0.4192], ["N", 0.6667, 0.8333, 0.4192], ["N", 0.5, 0.0, 0.4192], ["N", 0.6667, 0.3333, 0.4192], ["N", 0.8333, 0.6667, 0.4192], ["N", 0.8333, 0.1667, 0.4192], ["Ga", 0.0, 0.5, 0.3774], ["Ga", 0.1667, 0.8333, 0.3774], ["Ga", 0.0, 0.0, 0.3774], ["Ga", 0.1667, 0.3333, 0.3774], ["Ga", 0.3333, 0.6667, 0.3774], ["Ga", 0.3333, 0.1667, 0.3774], ["Ga", 0.5, 0.5, 0.3774], ["Ga", 0.6667, 0.8333, 0.3774], ["Ga", 0.5, 0.0, 0.3774], ["Ga", 0.6667, 0.3333, 0.3774], ["Ga", 0.8333, 0.6667, 0.3774], ["Ga", 0.8333, 0.1667, 0.3774], ["N", 0.1667, 0.6667, 0.3637], ["N", 0.3333, 1.0, 0.3637], ["N", 0.1667, 0.1667, 0.3637], ["N", 0.3333, 0.5, 0.3637], ["N", 0.5, 0.8333, 0.3637], ["N", 0.5, 0.3333, 0.3637], ["N", 0.6667, 0.6667, 0.3637], ["N", 0.8333, 1.0, 0.3637], ["N", 0.6667, 0.1667, 0.3637], ["N", 0.8333, 0.5, 0.3637], ["N", 0.0, 0.8333, 0.3637], ["N", 1.0, 0.3333, 0.3637], ["H", 0.3333, 1.0, 0.342], ["H", 0.1667, 0.1667, 0.342], ["H", 0.3333, 0.5, 0.342], ["H", 0.5, 0.8333, 0.342], ["H", 0.6667, 0.6667, 0.342], ["H", 0.6667, 0.1667, 0.342], ["H", 0.8333, 0.5, 0.342], ["H", 0.0, 0.8333, 0.342], ["H", 1.0, 0.3333, 0.342], ["Ga", 0.0014, 0.5, 0.9994], ["Ga", 0.1624, 0.831, 0.002], ["Ga", 0.9996, 0.0012, 0.0023], ["Ga", 0.167, 0.3324, 0.9982], ["Ga", 0.3321, 0.6645, 0.0], ["Ga", 0.3286, 0.1605, 0.9991], ["Ga", 0.4973, 0.499, 0.9986], ["Ga", 0.6689, 0.8342, 0.9978], ["Ga", 0.4952, 0.9956, 0.9989], ["Ga", 0.6645, 0.3316, 0.0066], ["Ga", 0.8278, 0.6643, 0.9994], ["Ga", 0.8361, 0.1653, 0.001], ["N", 0.1655, 0.666, 0.0142], ["N", 0.3315, 0.998, 0.0141], ["N", 0.1683, 0.1676, 0.0139], ["N", 0.332, 0.4983, 0.0134], ["N", 0.5014, 0.833, 0.0123], ["N", 0.4958, 0.3295, 0.0132], ["N", 0.6623, 0.6654, 0.0132], ["N", 0.8304, 0.9973, 0.0148], ["N", 0.6646, 0.1632, 0.0127], ["N", 0.8327, 0.4987, 0.0134], ["N", 0.9953, 0.8302, 0.0143], ["N", 0.0012, 0.3342, 0.0134], ["Ga", 0.167, 0.6666, 0.0556], ["Ga", 0.3333, 0.0001, 0.0555], ["Ga", 0.1672, 0.1675, 0.0554], ["Ga", 0.333, 0.4995, 0.0549], ["Ga", 0.5007, 0.833, 0.0546], ["Ga", 0.4975, 0.3331, 0.0558], ["Ga", 0.6659, 0.6669, 0.0548], ["Ga", 0.8324, 0.9987, 0.0558], ["Ga", 0.6663, 0.1644, 0.0558], ["Ga", 0.8354, 0.5018, 0.0559], ["Ga", 0.9993, 0.8329, 0.0557], ["Ga", 0.0012, 0.3339, 0.0551], ["N", 0.0, 0.5, 0.0691], ["N", 0.1667, 0.8333, 0.0691], ["N", 0.0, 0.0, 0.0691], ["N", 0.1667, 0.3333, 0.0691], ["N", 0.3333, 0.6667, 0.0691], ["N", 0.3333, 0.1667, 0.0691], ["N", 0.5, 0.5, 0.0691], ["N", 0.6667, 0.8333, 0.0691], ["N", 0.5, 0.0, 0.0691], ["N", 0.6667, 0.3333, 0.0691], ["N", 0.8333, 0.6667, 0.0691], ["N", 0.8333, 0.1667, 0.0691], ["Ga", 0.0, 0.5, 0.111], ["Ga", 0.1667, 0.8333, 0.111], ["Ga", 0.0, 0.0, 0.111], ["Ga", 0.1667, 0.3333, 0.111], ["Ga", 0.3333, 0.6667, 0.111], ["Ga", 0.3333, 0.1667, 0.111], ["Ga", 0.5, 0.5, 0.111], ["Ga", 0.6667, 0.8333, 0.111], ["Ga", 0.5, 0.0, 0.111], ["Ga", 0.6667, 0.3333, 0.111], ["Ga", 0.8333, 0.6667, 0.111], ["Ga", 0.8333, 0.1667, 0.111], ["N", 0.1667, 0.6667, 0.1246], ["N", 0.3333, 1.0, 0.1246], ["N", 0.1667, 0.1667, 0.1246], ["N", 0.3333, 0.5, 0.1246], ["N", 0.5, 0.8333, 0.1246], ["N", 0.5, 0.3333, 0.1246], ["N", 0.6667, 0.6667, 0.1246], ["N", 0.8333, 1.0, 0.1246], ["N", 0.6667, 0.1667, 0.1246], ["N", 0.8333, 0.5, 0.1246], ["N", 0.0, 0.8333, 0.1246], ["N", 1.0, 0.3333, 0.1246], ["Ga", 0.1667, 0.6667, 0.1664], ["Ga", 0.3333, 1.0, 0.1664], ["Ga", 0.1667, 0.1667, 0.1664], ["Ga", 0.3333, 0.5, 0.1664], ["Ga", 0.5, 0.8333, 0.1664], ["Ga", 0.5, 0.3333, 0.1664], ["Ga", 0.6667, 0.6667, 0.1664], ["Ga", 0.8333, 1.0, 0.1664], ["Ga", 0.6667, 0.1667, 0.1664], ["Ga", 0.8333, 0.5, 0.1664], ["Ga", 0.0, 0.8333, 0.1664], ["Ga", 1.0, 0.3333, 0.1664], ["N", 0.0, 0.5, 0.1801], ["N", 0.1667, 0.8333, 0.1801], ["N", 0.0, 0.0, 0.1801], ["N", 0.1667, 0.3333, 0.1801], ["N", 0.3333, 0.6667, 0.1801], ["N", 0.3333, 0.1667, 0.1801], ["N", 0.5, 0.5, 0.1801], ["N", 0.6667, 0.8333, 0.1801], ["N", 0.5, 0.0, 0.1801], ["N", 0.6667, 0.3333, 0.1801], ["N", 0.8333, 0.6667, 0.1801], ["N", 0.8333, 0.1667, 0.1801], ["Ga", 0.0, 0.5, 0.2219], ["Ga", 0.1667, 0.8333, 0.2219], ["Ga", 0.0, 0.0, 0.2219], ["Ga", 0.1667, 0.3333, 0.2219], ["Ga", 0.3333, 0.6667, 0.2219], ["Ga", 0.3333, 0.1667, 0.2219], ["Ga", 0.5, 0.5, 0.2219], ["Ga", 0.6667, 0.8333, 0.2219], ["Ga", 0.5, 0.0, 0.2219], ["Ga", 0.6667, 0.3333, 0.2219], ["Ga", 0.8333, 0.6667, 0.2219], ["Ga", 0.8333, 0.1667, 0.2219], ["N", 0.1667, 0.6667, 0.2356], ["N", 0.3333, 1.0, 0.2356], ["N", 0.1667, 0.1667, 0.2356], ["N", 0.3333, 0.5, 0.2356], ["N", 0.5, 0.8333, 0.2356], ["N", 0.5, 0.3333, 0.2356], ["N", 0.6667, 0.6667, 0.2356], ["N", 0.8333, 1.0, 0.2356], ["N", 0.6667, 0.1667, 0.2356], ["N", 0.8333, 0.5, 0.2356], ["N", 0.0, 0.8333, 0.2356], ["N", 1.0, 0.3333, 0.2356], ["H", 0.3333, 1.0, 0.2574], ["H", 0.1667, 0.1667, 0.2574], ["H", 0.3333, 0.5, 0.2574], ["H", 0.5, 0.8333, 0.2574], ["H", 0.6667, 0.6667, 0.2574], ["H", 0.6667, 0.1667, 0.2574], ["H", 0.8333, 0.5, 0.2574], ["H", 0.0, 0.8333, 0.2574], ["H", 1.0, 0.3333, 0.2574], ["O", 0.075, 0.3341, 0.8597], ["Zn", 0.9779, 0.6764, 0.776], ["O", 0.7118, 0.2186, 0.7792], ["O", 0.3483, 0.0517, 0.9043], ["Ti", 0.3598, 0.7665, 0.7581], ["Ti", 0.3711, 0.0282, 0.7192], ["Zn", 0.2596, 0.4306, 0.7234], ["O", 0.2424, 0.7936, 0.9164], ["Ti", 0.981, 0.8978, 0.8794], ["O", 0.4883, 0.722, 0.7495], ["O", 0.1686, 0.322, 0.6367], ["Ti", 0.1674, 0.0234, 0.8175], ["O", 0.3712, 0.3267, 0.8998], ["Zn", 0.9817, 0.8252, 0.9467], ["O", 0.8167, 0.6975, 0.638], ["O", 0.0269, 0.7105, 0.8148], ["Zn", 0.605, 0.7888, 0.7148], ["Ti", 0.8357, 0.8391, 0.6634], ["Ti", 0.1712, 0.0083, 0.6616], ["Zn", 0.4893, 0.1169, 0.7819], ["O", 0.3398, 0.0302, 0.6806], ["O", 0.1546, 0.8375, 0.9618], ["O", 0.016, 0.512, 0.9602], ["O", 0.3226, 0.1439, 0.959], ["O", 0.2895, 0.7141, 0.7956], ["O", 0.7044, 0.4213, 0.7396], ["O", 0.78, 0.5096, 0.684], ["O", 0.3149, 0.6622, 0.9609], ["Zn", 0.1741, 0.4852, 0.6578], ["Ti", 0.3428, 0.3399, 0.6637], ["O", 0.3041, 0.4581, 0.6835], ["O", 0.4829, 0.3339, 0.6867], ["O", 0.539, 0.0221, 0.6381], ["O", 0.2149, 0.0166, 0.7351], ["O", 0.1279, 0.6264, 0.8546], ["O", 0.1253, 0.0881, 0.8909], ["O", 0.1384, 0.7473, 0.7505], ["Ti", 0.5201, 0.3638, 0.7256], ["O", 0.4989, 0.2032, 0.8623], ["O", 0.7259, 0.7471, 0.7916], ["O", 0.7223, 0.7345, 0.6915], ["O", 0.1168, 0.692, 0.6956], ["Zn", 0.0622, 0.8347, 0.7204], ["O", 0.5702, 0.5444, 0.7337], ["Ti", 0.9328, 0.1357, 0.7189], ["O", 0.2363, 0.1841, 0.788], ["Zn", 0.3366, 0.3258, 0.943], ["Ti", 0.2474, 0.797, 0.8228], ["Ti", 0.9537, 0.6085, 0.8468], ["O", 0.2346, 0.5786, 0.7367], ["O", 0.9951, 0.0025, 0.9629], ["O", 0.0018, 0.9424, 0.7969], ["O", 0.0131, 0.0077, 0.6376], ["O", 0.3577, 0.5626, 0.8714], ["Zn", 0.9941, 0.1574, 0.8761], ["O", 0.0085, 0.2759, 0.688], ["O", 0.4917, 0.1797, 0.7401], ["O", 0.2624, 0.2031, 0.8406], ["Zn", 0.0162, 0.3113, 0.938], ["Zn", 0.5137, 0.1764, 0.6568], ["O", 0.1274, 0.4888, 0.912], ["O", 0.5793, 0.9068, 0.6886], ["O", 0.6073, 0.6117, 0.902], ["O", 0.9881, 0.4721, 0.6443], ["Ti", 0.3785, 0.3336, 0.8108], ["O", 0.9214, 0.4248, 0.712], ["O", 0.1748, 0.3272, 0.9592], ["Ti", 0.8098, 0.3459, 0.7491], ["Zn", 0.764, 0.6126, 0.7174], ["Ti", 0.172, 0.5012, 0.8733], ["Ti", 0.6066, 0.3362, 0.8396], ["O", 0.7056, 0.8741, 0.6401], ["O", 0.2874, 0.9724, 0.8029], ["O", 0.9129, 0.1393, 0.9126], ["O", 0.0179, 0.8809, 0.6828], ["O", 0.9569, 0.4931, 0.7645], ["O", 0.5135, 0.951, 0.7758], ["Zn", 0.6566, 0.6511, 0.9416], ["Ti", 0.843, 0.3908, 0.6746], ["O", 0.8208, 0.6638, 0.9606], ["O", 0.517, 0.2844, 0.8036], ["O", 0.5252, 0.4475, 0.8446], ["O", 0.2963, 0.6649, 0.6403], ["O", 0.4649, 0.9948, 0.9599], ["Zn", 0.3277, 0.888, 0.8824], ["Ti", 0.3196, 0.9839, 0.9421], ["O", 0.6959, 0.8488, 0.9577], ["O", 0.3371, 0.3081, 0.7362], ["O", 0.852, 0.154, 0.9625], ["O", 0.7985, 0.4371, 0.8432], ["Ti", 0.4756, 0.499, 0.8801], ["O", 0.9025, 0.8758, 0.9145], ["Zn", 0.2176, 0.7569, 0.6615], ["O", 0.1566, 0.9407, 0.8533], ["Ti", 0.8573, 0.0086, 0.942], ["O", 0.3841, 0.8807, 0.7268], ["O", 0.3852, 0.8636, 0.8475], ["O", 0.3358, 0.1764, 0.6375], ["Ti", 0.1772, 0.1565, 0.7504], ["O", 0.4995, 0.4863, 0.9599], ["O", 0.1773, 0.1696, 0.678], ["Ti", 0.0829, 0.5889, 0.7283], ["Zn", 0.6626, 0.5131, 0.654], ["O", 0.8088, 0.0217, 0.7937], ["O", 0.1741, 0.8696, 0.6369], ["O", 0.8073, 0.1729, 0.7358], ["Ti", 0.3044, 0.1582, 0.879], ["O", 0.8626, 0.1611, 0.6367], ["O", 0.0932, 0.2656, 0.7397], ["O", 0.4015, 0.4811, 0.7941], ["O", 0.919, 0.7105, 0.8713], ["Ti", 0.0085, 0.1719, 0.6584], ["Ti", 0.6768, 0.0215, 0.6624], ["Ti", 0.8568, 0.8806, 0.7663], ["O", 0.8904, 0.7445, 0.7468], ["Ti", 0.1745, 0.6339, 0.9392], ["O", 0.8914, 0.9622, 0.8568], ["Ti", 0.7025, 0.0469, 0.7688], ["Zn", 0.5526, 0.6175, 0.772], ["O", 0.8647, 0.0216, 0.6831], ["Zn", 0.8083, 0.8921, 0.8215], ["O", 0.7437, 0.9233, 0.743], ["O", 0.4829, 0.4765, 0.6382], ["O", 0.6705, 0.3467, 0.6383], ["O", 0.7105, 0.2042, 0.6785], ["O", 0.9942, 0.0205, 0.7384]]}, "structure_after_r2scan": {"lattice_angstrom": [[9.567, 5.524, 0.0], [-9.567, 5.524, 0.0], [0.0, 0.0, 46.815]], "sites_fractional": [["Ga", 0.9966, 0.4969, 0.6029], ["Ga", 0.1677, 0.8343, 0.5982], ["Ga", 0.0012, 0.0007, 0.5975], ["Ga", 0.168, 0.3343, 0.5984], ["Ga", 0.3338, 0.6692, 0.6002], ["Ga", 0.3354, 0.1668, 0.5986], ["Ga", 0.496, 0.4967, 0.5993], ["Ga", 0.6691, 0.836, 0.6007], ["Ga", 0.504, 0.0014, 0.5992], ["Ga", 0.6689, 0.3349, 0.5993], ["Ga", 0.8334, 0.6717, 0.5989], ["Ga", 0.8379, 0.167, 0.5985], ["N", 0.1624, 0.6635, 0.5867], ["N", 0.3376, 0.0009, 0.5852], ["N", 0.1687, 0.1679, 0.5851], ["N", 0.3331, 0.5017, 0.5858], ["N", 0.5025, 0.8343, 0.5862], ["N", 0.5015, 0.3333, 0.5852], ["N", 0.6626, 0.6665, 0.5862], ["N", 0.8344, 0.9991, 0.5848], ["N", 0.6712, 0.1689, 0.5858], ["N", 0.8359, 0.5042, 0.5868], ["N", 0.0008, 0.8343, 0.5849], ["N", 0.002, 0.3363, 0.5859], ["Ga", 0.1653, 0.6652, 0.5447], ["Ga", 0.3343, 0.0004, 0.5438], ["Ga", 0.1672, 0.1671, 0.5436], ["Ga", 0.3335, 0.5006, 0.5441], ["Ga", 0.5006, 0.8334, 0.5444], ["Ga", 0.5004, 0.3334, 0.5439], ["Ga", 0.6657, 0.6669, 0.5443], ["Ga", 0.833, 0.9995, 0.5436], ["Ga", 0.6672, 0.167, 0.5441], ["Ga", 0.8345, 0.5008, 0.5447], ["Ga", 0.0, 0.8332, 0.5435], ["Ga", 0.0003, 0.3345, 0.5442], ["N", 0.0, 0.5, 0.5302], ["N", 0.1667, 0.8333, 0.5302], ["N", 0.0, 0.0, 0.5302], ["N", 0.1667, 0.3333, 0.5302], ["N", 0.3333, 0.6667, 0.5302], ["N", 0.3333, 0.1667, 0.5302], ["N", 0.5, 0.5, 0.5302], ["N", 0.6667, 0.8333, 0.5302], ["N", 0.5, 0.0, 0.5302], ["N", 0.6667, 0.3333, 0.5302], ["N", 0.8333, 0.6667, 0.5302], ["N", 0.8333, 0.1667, 0.5302], ["Ga", 0.0, 0.5, 0.4884], ["Ga", 0.1667, 0.8333, 0.4884], ["Ga", 0.0, 0.0, 0.4884], ["Ga", 0.1667, 0.3333, 0.4884], ["Ga", 0.3333, 0.6667, 0.4884], ["Ga", 0.3333, 0.1667, 0.4884], ["Ga", 0.5, 0.5, 0.4884], ["Ga", 0.6667, 0.8333, 0.4884], ["Ga", 0.5, 0.0, 0.4884], ["Ga", 0.6667, 0.3333, 0.4884], ["Ga", 0.8333, 0.6667, 0.4884], ["Ga", 0.8333, 0.1667, 0.4884], ["N", 0.1667, 0.6667, 0.4747], ["N", 0.3333, 1.0, 0.4747], ["N", 0.1667, 0.1667, 0.4747], ["N", 0.3333, 0.5, 0.4747], ["N", 0.5, 0.8333, 0.4747], ["N", 0.5, 0.3333, 0.4747], ["N", 0.6667, 0.6667, 0.4747], ["N", 0.8333, 1.0, 0.4747], ["N", 0.6667, 0.1667, 0.4747], ["N", 0.8333, 0.5, 0.4747], ["N", 0.0, 0.8333, 0.4747], ["N", 1.0, 0.3333, 0.4747], ["Ga", 0.1667, 0.6667, 0.4329], ["Ga", 0.3333, 1.0, 0.4329], ["Ga", 0.1667, 0.1667, 0.4329], ["Ga", 0.3333, 0.5, 0.4329], ["Ga", 0.5, 0.8333, 0.4329], ["Ga", 0.5, 0.3333, 0.4329], ["Ga", 0.6667, 0.6667, 0.4329], ["Ga", 0.8333, 1.0, 0.4329], ["Ga", 0.6667, 0.1667, 0.4329], ["Ga", 0.8333, 0.5, 0.4329], ["Ga", 0.0, 0.8333, 0.4329], ["Ga", 1.0, 0.3333, 0.4329], ["N", 0.0, 0.5, 0.4192], ["N", 0.1667, 0.8333, 0.4192], ["N", 0.0, 0.0, 0.4192], ["N", 0.1667, 0.3333, 0.4192], ["N", 0.3333, 0.6667, 0.4192], ["N", 0.3333, 0.1667, 0.4192], ["N", 0.5, 0.5, 0.4192], ["N", 0.6667, 0.8333, 0.4192], ["N", 0.5, 0.0, 0.4192], ["N", 0.6667, 0.3333, 0.4192], ["N", 0.8333, 0.6667, 0.4192], ["N", 0.8333, 0.1667, 0.4192], ["Ga", 0.0, 0.5, 0.3774], ["Ga", 0.1667, 0.8333, 0.3774], ["Ga", 0.0, 0.0, 0.3774], ["Ga", 0.1667, 0.3333, 0.3774], ["Ga", 0.3333, 0.6667, 0.3774], ["Ga", 0.3333, 0.1667, 0.3774], ["Ga", 0.5, 0.5, 0.3774], ["Ga", 0.6667, 0.8333, 0.3774], ["Ga", 0.5, 0.0, 0.3774], ["Ga", 0.6667, 0.3333, 0.3774], ["Ga", 0.8333, 0.6667, 0.3774], ["Ga", 0.8333, 0.1667, 0.3774], ["N", 0.1667, 0.6667, 0.3637], ["N", 0.3333, 1.0, 0.3637], ["N", 0.1667, 0.1667, 0.3637], ["N", 0.3333, 0.5, 0.3637], ["N", 0.5, 0.8333, 0.3637], ["N", 0.5, 0.3333, 0.3637], ["N", 0.6667, 0.6667, 0.3637], ["N", 0.8333, 1.0, 0.3637], ["N", 0.6667, 0.1667, 0.3637], ["N", 0.8333, 0.5, 0.3637], ["N", 0.0, 0.8333, 0.3637], ["N", 1.0, 0.3333, 0.3637], ["H", 0.3333, 1.0, 0.342], ["H", 0.1667, 0.1667, 0.342], ["H", 0.3333, 0.5, 0.342], ["H", 0.5, 0.8333, 0.342], ["H", 0.6667, 0.6667, 0.342], ["H", 0.6667, 0.1667, 0.342], ["H", 0.8333, 0.5, 0.342], ["H", 0.0, 0.8333, 0.342], ["H", 1.0, 0.3333, 0.342], ["Ga", 0.0023, 0.5019, 0.9993], ["Ga", 0.1656, 0.8345, 0.0019], ["Ga", 0.0003, 0.0008, 0.0016], ["Ga", 0.1675, 0.3338, 0.9983], ["Ga", 0.3323, 0.6654, 0.9986], ["Ga", 0.332, 0.166, 0.0007], ["Ga", 0.4996, 0.5019, 0.999], ["Ga", 0.6691, 0.8339, 0.998], ["Ga", 0.4975, 0.9977, 0.9991], ["Ga", 0.6666, 0.3333, 0.0065], ["Ga", 0.8297, 0.6654, 0.9994], ["Ga", 0.8374, 0.1648, 0.9999], ["N", 0.1674, 0.6684, 0.0138], ["N", 0.3345, 0.0014, 0.0144], ["N", 0.1678, 0.1681, 0.0139], ["N", 0.3328, 0.5, 0.0133], ["N", 0.5015, 0.8333, 0.0121], ["N", 0.4993, 0.3334, 0.0139], ["N", 0.6649, 0.6671, 0.0135], ["N", 0.8317, 0.9976, 0.0146], ["N", 0.6672, 0.1649, 0.0126], ["N", 0.8343, 0.5001, 0.0136], ["N", 0.9973, 0.8313, 0.0143], ["N", 0.0012, 0.3347, 0.0131], ["Ga", 0.1674, 0.6669, 0.0553], ["Ga", 0.3335, 0.0002, 0.0557], ["Ga", 0.1666, 0.1674, 0.0554], ["Ga", 0.3329, 0.5, 0.0548], ["Ga", 0.5004, 0.8326, 0.0544], ["Ga", 0.4983, 0.3338, 0.056], ["Ga", 0.6663, 0.6673, 0.0549], ["Ga", 0.8325, 0.9988, 0.0556], ["Ga", 0.6668, 0.1645, 0.0556], ["Ga", 0.8356, 0.5021, 0.0559], ["Ga", 0.9995, 0.8331, 0.0556], ["Ga", 0.001, 0.3338, 0.0548], ["N", 0.0, 0.5, 0.0691], ["N", 0.1667, 0.8333, 0.0691], ["N", 0.0, 0.0, 0.0691], ["N", 0.1667, 0.3333, 0.0691], ["N", 0.3333, 0.6667, 0.0691], ["N", 0.3333, 0.1667, 0.0691], ["N", 0.5, 0.5, 0.0691], ["N", 0.6667, 0.8333, 0.0691], ["N", 0.5, 0.0, 0.0691], ["N", 0.6667, 0.3333, 0.0691], ["N", 0.8333, 0.6667, 0.0691], ["N", 0.8333, 0.1667, 0.0691], ["Ga", 0.0, 0.5, 0.111], ["Ga", 0.1667, 0.8333, 0.111], ["Ga", 0.0, 0.0, 0.111], ["Ga", 0.1667, 0.3333, 0.111], ["Ga", 0.3333, 0.6667, 0.111], ["Ga", 0.3333, 0.1667, 0.111], ["Ga", 0.5, 0.5, 0.111], ["Ga", 0.6667, 0.8333, 0.111], ["Ga", 0.5, 0.0, 0.111], ["Ga", 0.6667, 0.3333, 0.111], ["Ga", 0.8333, 0.6667, 0.111], ["Ga", 0.8333, 0.1667, 0.111], ["N", 0.1667, 0.6667, 0.1246], ["N", 0.3333, 1.0, 0.1246], ["N", 0.1667, 0.1667, 0.1246], ["N", 0.3333, 0.5, 0.1246], ["N", 0.5, 0.8333, 0.1246], ["N", 0.5, 0.3333, 0.1246], ["N", 0.6667, 0.6667, 0.1246], ["N", 0.8333, 1.0, 0.1246], ["N", 0.6667, 0.1667, 0.1246], ["N", 0.8333, 0.5, 0.1246], ["N", 0.0, 0.8333, 0.1246], ["N", 1.0, 0.3333, 0.1246], ["Ga", 0.1667, 0.6667, 0.1664], ["Ga", 0.3333, 1.0, 0.1664], ["Ga", 0.1667, 0.1667, 0.1664], ["Ga", 0.3333, 0.5, 0.1664], ["Ga", 0.5, 0.8333, 0.1664], ["Ga", 0.5, 0.3333, 0.1664], ["Ga", 0.6667, 0.6667, 0.1664], ["Ga", 0.8333, 1.0, 0.1664], ["Ga", 0.6667, 0.1667, 0.1664], ["Ga", 0.8333, 0.5, 0.1664], ["Ga", 0.0, 0.8333, 0.1664], ["Ga", 1.0, 0.3333, 0.1664], ["N", 0.0, 0.5, 0.1801], ["N", 0.1667, 0.8333, 0.1801], ["N", 0.0, 0.0, 0.1801], ["N", 0.1667, 0.3333, 0.1801], ["N", 0.3333, 0.6667, 0.1801], ["N", 0.3333, 0.1667, 0.1801], ["N", 0.5, 0.5, 0.1801], ["N", 0.6667, 0.8333, 0.1801], ["N", 0.5, 0.0, 0.1801], ["N", 0.6667, 0.3333, 0.1801], ["N", 0.8333, 0.6667, 0.1801], ["N", 0.8333, 0.1667, 0.1801], ["Ga", 0.0, 0.5, 0.2219], ["Ga", 0.1667, 0.8333, 0.2219], ["Ga", 0.0, 0.0, 0.2219], ["Ga", 0.1667, 0.3333, 0.2219], ["Ga", 0.3333, 0.6667, 0.2219], ["Ga", 0.3333, 0.1667, 0.2219], ["Ga", 0.5, 0.5, 0.2219], ["Ga", 0.6667, 0.8333, 0.2219], ["Ga", 0.5, 0.0, 0.2219], ["Ga", 0.6667, 0.3333, 0.2219], ["Ga", 0.8333, 0.6667, 0.2219], ["Ga", 0.8333, 0.1667, 0.2219], ["N", 0.1667, 0.6667, 0.2356], ["N", 0.3333, 1.0, 0.2356], ["N", 0.1667, 0.1667, 0.2356], ["N", 0.3333, 0.5, 0.2356], ["N", 0.5, 0.8333, 0.2356], ["N", 0.5, 0.3333, 0.2356], ["N", 0.6667, 0.6667, 0.2356], ["N", 0.8333, 1.0, 0.2356], ["N", 0.6667, 0.1667, 0.2356], ["N", 0.8333, 0.5, 0.2356], ["N", 0.0, 0.8333, 0.2356], ["N", 1.0, 0.3333, 0.2356], ["H", 0.3333, 1.0, 0.2574], ["H", 0.1667, 0.1667, 0.2574], ["H", 0.3333, 0.5, 0.2574], ["H", 0.5, 0.8333, 0.2574], ["H", 0.6667, 0.6667, 0.2574], ["H", 0.6667, 0.1667, 0.2574], ["H", 0.8333, 0.5, 0.2574], ["H", 0.0, 0.8333, 0.2574], ["H", 1.0, 0.3333, 0.2574], ["O", 0.0696, 0.3141, 0.8575], ["Zn", 0.9651, 0.6564, 0.7715], ["O", 0.7102, 0.2146, 0.7789], ["O", 0.3288, 0.0278, 0.9058], ["Ti", 0.3688, 0.7457, 0.7598], ["Ti", 0.354, 0.0018, 0.7206], ["Zn", 0.261, 0.4251, 0.7262], ["O", 0.1848, 0.7404, 0.914], ["Ti", 0.9689, 0.8757, 0.8785], ["O", 0.4987, 0.709, 0.7487], ["O", 0.1682, 0.327, 0.6386], ["Ti", 0.156, 0.0057, 0.8181], ["O", 0.3654, 0.3192, 0.9008], ["Zn", 0.9883, 0.8155, 0.9453], ["O", 0.8117, 0.6943, 0.6376], ["O", 0.0125, 0.6884, 0.8114], ["Zn", 0.6082, 0.7916, 0.714], ["Ti", 0.8286, 0.8339, 0.6628], ["Ti", 0.1625, 0.9932, 0.6601], ["Zn", 0.4932, 0.1091, 0.7806], ["O", 0.3255, 0.994, 0.6815], ["O", 0.1674, 0.8648, 0.9625], ["O", 0.0122, 0.5154, 0.9604], ["O", 0.3391, 0.1657, 0.9606], ["O", 0.2838, 0.7009, 0.7956], ["O", 0.7022, 0.4087, 0.739], ["O", 0.774, 0.5053, 0.6835], ["O", 0.3133, 0.6603, 0.9598], ["Zn", 0.1926, 0.5112, 0.6605], ["Ti", 0.3371, 0.3314, 0.6645], ["O", 0.3093, 0.4483, 0.6862], ["O", 0.4736, 0.3078, 0.6866], ["O", 0.5238, 0.0099, 0.639], ["O", 0.2109, 0.0086, 0.7374], ["O", 0.1025, 0.5987, 0.8534], ["O", 0.1184, 0.0695, 0.8905], ["O", 0.0681, 0.717, 0.7349], ["Ti", 0.5163, 0.3432, 0.7252], ["O", 0.4912, 0.1861, 0.8652], ["O", 0.7093, 0.7409, 0.7939], ["O", 0.7174, 0.7295, 0.6915], ["O", 0.1769, 0.6467, 0.686], ["Zn", 0.0243, 0.8562, 0.7219], ["O", 0.5612, 0.5219, 0.733], ["Ti", 0.9271, 0.123, 0.7193], ["O", 0.2224, 0.1713, 0.7903], ["Zn", 0.3415, 0.3382, 0.9432], ["Ti", 0.2286, 0.7763, 0.8222], ["Ti", 0.9353, 0.5893, 0.8438], ["O", 0.2286, 0.5678, 0.7414], ["O", 0.9951, 0.9961, 0.9624], ["O", 0.9902, 0.9278, 0.7981], ["O", 0.0098, 0.0024, 0.6376], ["O", 0.3441, 0.5472, 0.8712], ["Zn", 0.991, 0.1406, 0.8752], ["O", 0.0093, 0.265, 0.69], ["O", 0.487, 0.1574, 0.739], ["O", 0.2565, 0.1819, 0.8423], ["Zn", 0.0113, 0.2844, 0.9364], ["Zn", 0.51, 0.1743, 0.6578], ["O", 0.1121, 0.4515, 0.9108], ["O", 0.5677, 0.9055, 0.6895], ["O", 0.5975, 0.6043, 0.902], ["O", 0.9754, 0.4615, 0.6429], ["Ti", 0.3697, 0.3176, 0.8116], ["O", 0.9249, 0.426, 0.7094], ["O", 0.1751, 0.3288, 0.9593], ["Ti", 0.8178, 0.3442, 0.7485], ["Zn", 0.7557, 0.6009, 0.7172], ["Ti", 0.156, 0.4795, 0.872], ["Ti", 0.5931, 0.3147, 0.8408], ["O", 0.6992, 0.8709, 0.6401], ["O", 0.2704, 0.9511, 0.8028], ["O", 0.9052, 0.1183, 0.9114], ["O", 0.0085, 0.8691, 0.6818], ["O", 0.9578, 0.4791, 0.7661], ["O", 0.5154, 0.9414, 0.7753], ["Zn", 0.6613, 0.6499, 0.9408], ["Ti", 0.8366, 0.3872, 0.6721], ["O", 0.8241, 0.6613, 0.9607], ["O", 0.502, 0.2599, 0.8051], ["O", 0.5154, 0.4295, 0.8457], ["O", 0.3239, 0.6748, 0.6386], ["O", 0.4716, 0.0022, 0.9602], ["Zn", 0.2789, 0.8572, 0.8828], ["Ti", 0.3282, 0.0071, 0.9448], ["O", 0.6933, 0.8408, 0.9581], ["O", 0.3365, 0.2945, 0.7384], ["O", 0.8523, 0.145, 0.9617], ["O", 0.7845, 0.4145, 0.8425], ["Ti", 0.4668, 0.4899, 0.8801], ["O", 0.8959, 0.8575, 0.9147], ["Zn", 0.3023, 0.8119, 0.6608], ["O", 0.1365, 0.9103, 0.8532], ["Ti", 0.8543, 0.9926, 0.9411], ["O", 0.3475, 0.8454, 0.7309], ["O", 0.3547, 0.8398, 0.8491], ["O", 0.3313, 0.1632, 0.6382], ["Ti", 0.1735, 0.1501, 0.752], ["O", 0.5036, 0.4922, 0.9605], ["O", 0.1739, 0.1582, 0.678], ["Ti", 0.0958, 0.5845, 0.7199], ["Zn", 0.6591, 0.5112, 0.6535], ["O", 0.8072, 0.0169, 0.7944], ["O", 0.1758, 0.8622, 0.6369], ["O", 0.8082, 0.1707, 0.7356], ["Ti", 0.3008, 0.1504, 0.8804], ["O", 0.8607, 0.156, 0.6374], ["O", 0.0899, 0.2539, 0.7409], ["O", 0.4041, 0.4674, 0.7943], ["O", 0.8941, 0.69, 0.868], ["Ti", 0.0103, 0.1714, 0.6592], ["Ti", 0.6716, 0.0174, 0.6626], ["Ti", 0.8423, 0.8719, 0.7688], ["O", 0.853, 0.729, 0.7497], ["Ti", 0.1642, 0.6032, 0.9372], ["O", 0.8807, 0.9474, 0.8579], ["Ti", 0.7043, 0.0467, 0.769], ["Zn", 0.5565, 0.5973, 0.7711], ["O", 0.8584, 0.0137, 0.6833], ["Zn", 0.7959, 0.8836, 0.8229], ["O", 0.7445, 0.9265, 0.7429], ["O", 0.4775, 0.4661, 0.6387], ["O", 0.6693, 0.3431, 0.6386], ["O", 0.7077, 0.1973, 0.6777], ["O", 0.9901, 0.0068, 0.7387]]}, "definitions": "The barrier for holes is the channel's valence edge less the insulator's, and that for electrons is the insulator's conduction edge less the channel's. By our own rule, the glass's valence edge passes over one filled level for every 20 anions, which in oxides usually puts it 0.2 to 0.7 eV under the highest, and with nitrogen can put it further. Its conduction edge passes over up to as many empty levels that are spread over fewer than ten atoms.", "notes_on_the_results": {"known_limit": "Against 12 measured cases on GaN and SiC, ten of this method's conduction edges were within about 0.8 eV, as often high as low. MgO's was about 3 eV too low, and that of an oxide of Al and Ti 1.5 eV too high. So a change in the barrier for electrons between insulators was no better than predicting none. "}, "run_times": ["r²SCAN and HSE06 on the channel's crystal (4 atoms): 11 s on 16 vCPUs (Intel Xeon).", "melt, quench and vibrations of the glass with PET-MAD, 6 runs (117 atoms): 964 to 1,126 s each on 4 vCPUs (Intel Xeon).", "r²SCAN relaxation of the glass in the DFT code, 6 runs (117 atoms): 205 to 996 s each on 16 vCPUs (AMD EPYC, Intel Xeon).", "levels of the glass in the DFT code, once with HSE06 and twice with dielectric-dependent PBE0, 6 runs (117 atoms): 366 to 647 s each on 16 vCPUs (AMD EPYC, Intel Xeon).", "melt and quench of the insulator on the channel with PET-MAD, 10 runs (294 atoms): 1,125 to 1,702 s each on 16 vCPUs (AMD EPYC).", "r²SCAN relaxation of the stack in the DFT code, 10 runs (384 atoms): 372 to 814 s each on 16 vCPUs (AMD EPYC, Intel Xeon)."]}